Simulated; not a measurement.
{"formula": "TiAl3", "space_group": "I4/mmm", "property": "dilute substitutional solute", "of": {"solute": "Fe"}, "method": {"name": "r²SCAN supercell, relaxed in a fixed cell and corrected for its strain", "program": "dft", "known_error": "In pure non-magnetic metals, plain r²SCAN missed 22 measured heats of solution by 0.13 eV on average and up to 0.5, 32 changes of volume by 0.6 Å³ and up to 3.8, with transition metals' the worst, and 18 bindings with a vacancy by 0.07 eV and up to 0.2, and all three heats at saturation were 0.3 to 0.7 eV too high; no compound was checked."}, "notes": ["One atom of Fe took the place of one of Ti or Al in a supercell of 80 atoms that repeats every 8.6 Å, and the atoms were relaxed in the fixed cell. Each of seven unlike sites was calculated.", "An element's sites are numbered in the order in which the structure lists them."], "structure": {"cell": {"a": 3.853, "c": 33.607}, "sites": [["Ti", "4e", 0, 0, 0.0583], ["Ti", "4e", 0, 0, 0.3135], ["Al", "4c", 0, 0.5, 0], ["Al", "4d", 0, 0.5, 0.25], ["Al", "4e", 0, 0, 0.1873], ["Al", "4e", 0, 0, 0.4377], ["Al", "8g", 0, 0.5, 0.1236]], "relaxed_in": "r²SCAN", "starting_structure": "a calculated one from the Materials Cloud three-dimensional crystals database, as copied in the data set Massive Atomic Diversity"}, "values": {"replaces": "Ti", "site": ["Ti", "4e", 0, 0, 0.3135], "heat_of_solution_from_its_element_eV": -0.15, "chemical_potential_of_the_replaced_atom_for_that_heat_from_its_element_eV": -1.75, "replaces_at_saturation": "Al", "site_at_saturation": ["Al", "4c", 0, 0.5, 0], "heat_of_solution_at_saturation_eV": 0.26, "change_of_volume_Å3_per_solute_atom": -5.6, "solute_moment_μB": 2.5}, "ground_state": {"method": "r²SCAN", "program": "dft", "energy_above_hull_meV_per_atom": 0, "magnetic_order": "none"}, "notes_on_the_results": {"notes": ["Its heat of solution on Ti2 is −0.15 eV, counted from ferromagnetic bcc Fe (space group Im-3m), so dissolving it gives off heat. That is for the growth of the host that favours the solute most, with a chemical potential, counted from the element at 0 K, of −1.75 eV for Ti, in equilibrium with elemental Al. The heat would be −0.04 eV on Ti1, 0.08 eV on Al1, 0.23 eV on Al4, 0.62 eV on Al5, 0.69 eV on Al2 and 0.71 eV on Al3, in the growth that favours each. So those differences needn't be site preferences. The Fe prefers the site of Ti2 to that of Al1 by 0.57 eV where the host is grown poorest in Ti, and the site of Al1 to that of Ti2 by 0.79 eV where it is poorest in Al. At saturation the heat on Al1 is 0.26 eV, with chemical potentials, counted from the elements at 0 K, of −0.17 eV for Fe and −0.34 eV for Al, in equilibrium with solid TiAl₂ from the Materials Project and solid TiFe₆Al₆ (structure by analogy). That heat depends on how stable solid TiFe₆Al₆ really is, for which only a predicted structure was used. The higher the heat at saturation, the less dissolves. r²SCAN puts the magnetic metal Fe too low in energy beside many of its compounds, so a heat that is counted from it may be some tenths of an eV too high, above all where the solute loses its moment.", "With the Fe on Ti2, relaxing moves the nearest atoms: 12 Al by 0.02 Å inwards on average. The Fe stays on the site, and as nearest neighbours has 12 Al at 2.67 to 2.88 Å. By the cell's stress and the host's bulk modulus, each atom of Fe would shrink the crystal by 5.6 Å³, or 36% of a mean atom's volume. The Fe has a moment of 2.49 μB. A real solute's may fluctuate or be screened, which this calculation can't show, and its size and heat depend on it. The cell has a net moment of 2.49 μB, along the solute's.", "On Ti1 the Fe would change the volume by −4.8 Å³, has a moment of 2.57 μB, and has 12 Al at 2.68 to 2.84 Å. On Al1 it would change the volume by −3.2 Å³, has a moment of 2.53 μB, and has 8 Al at 2.64 to 2.76 Å and 4 Ti at 2.77 Å. On Al4 it would change the volume by −2.8 Å³, has a moment of 2.82 μB, and has 4 Ti at 2.76 Å and 8 Al at 2.78 Å. On Al5 it would change the volume by −2.9 Å³, has a moment of 2.84 μB, and has 8 Al at 2.67 to 2.80 Å and 4 Ti at 2.85 to 2.91 Å.", "No site between the atoms was calculated. Each cell was relaxed again after the Fe had been pushed 0.3 Å off its place, so that no symmetry could hold it. That gained no more than 0.02 eV. A lower form may still have been missed. Zero-point motion and the entropy of vibrations are left out."]}, "run_times": {"this_property": ["Choice of a supercell: 3 s on 16 vCPUs (AMD EPYC).", "r²SCAN single point, 11 runs: from 40 s (16 atoms, 700 k-points) to 5.8 min (80 atoms, 140 k-points, spin-polarised) on 16 vCPUs (AMD EPYC), summing to 19 min.", "r²SCAN single point, 6 runs (80 atoms, 140 k-points, spin-polarised): 5.8 to 7.8 min each on 32 vCPUs (AMD EPYC), summing to 40 min.", "r²SCAN relaxation in a fixed cell, 28 runs (80 atoms, 18 k-points): from 35 s (4 steps) to 4.0 min (spin-polarised, 6 steps) on 16 vCPUs (AMD EPYC), summing to 53 min.", "Together these used 41 vCPU-hours.", "Its runs, timed or not, include those on the perfect crystal, but not any shared ones behind its elements' energies and its competing phases."]}}